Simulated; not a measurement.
{"formula": "SbP4O12", "space_group": "C2/c", "property": "effective masses", "method": {"name": "r²SCAN without spin–orbit coupling or phonons, as the bare bands' conductivity masses, averaged over each edge's carriers at 300 K", "program": "The DFT code and BoltzTraP2 26.3.1"}, "notes": ["A carrier's mass is the harmonic mean over directions.", "The distance to the next band is the least at one k-point, among the states within 0.1 eV of the edge.", "The masses are averaged over magnetic domains.", "The moments are held in their order, which a real crystal may have lost at 300 K. Another order, even of nearly the same energy, can halve or double a heavy mass.", "The remaining notes are on the crystal's structure and ground state.", "r²SCAN can choose the wrong magnetic order, or give one to a crystal that really has none."], "caution": "Some of these results are doubtful; see the notes after them.", "values": {"electron_mass_mₑ": 16, "electron_masses_by_direction_mₑ": {"at 14° from the normal to the ab plane": 9.2, "at 14° from a": 21, "along b": 30}, "electron_density_of_states_mass_mₑ": 8.7, "effective_density_of_conduction_states_at_300_K_per_cm3": 6.4e+20, "distance_to_the_next_conduction_band_of_its_spin_eV": 0.0, "hole_mass_mₑ": 30, "hole_masses_by_direction_mₑ": {"at 21° from the normal to the ab plane": 18, "along b": 40, "along [10−1]": 48}, "hole_density_of_states_mass_mₑ": 17, "effective_density_of_valence_states_at_300_K_per_cm3": 1.8e+21, "distance_to_the_next_valence_band_of_its_spin_eV": 0.0}, "structure": {"cell": {"a": 15.633, "b": 7.065, "c": 9.123, "beta": 124.24}, "sites": [["Sb", "4e", 0, 0.1996, 0.25], ["P", "8f", 0.1369, 0.4709, 0.1243], ["P", "8f", 0.1423, 0.1314, 0.6866], ["O", "8f", 0.0586, 0.0478, 0.6968], ["O", "8f", 0.0641, 0.4897, 0.4326], ["O", "8f", 0.1217, 0.3015, 0.2069], ["O", "8f", 0.131, 0.1171, 0.5112], ["O", "8f", 0.1525, 0.3478, 0.742], ["O", "8f", 0.25, 0.451, 0.1609]], "relaxed_in": "r²SCAN", "starting_structure": "a calculated one from the Materials Project"}, "ground_state": {"method": "r²SCAN", "program": "dft", "energy_above_hull_meV_per_atom": 42, "magnetic_order": "antiferromagnetic"}, "notes_on_the_results": {"notes": ["The gap of these bands, 0.50 eV, is well under HSE06's, 1.23, so their edges may be other states than the real ones, or have other shapes.", "The magnetic cell is twice as large as the crystal's primitive cell. That folds the bands, so the next band can be the same one, brought from another wavevector.", "The remaining notes are on the crystal's structure and ground state.", "Learned potentials relaxed some other structures of this formula and put them higher, and DFT didn't calculate them, so one may still be lower.", "Where a spin is spread over several atoms, as here, the gap in r²SCAN was typically about half of HSE06's in our tests.", "By the formula's charges, its Sb has a partly filled s shell, so in the real crystal those ions may split into two valences, and have no moments. In our tests the lowest forms of BaBiO₃, SrBiO₃ and BiO₂ had two Bi sites and no moments."], "on_the_method": {"known_error": "We have no test on magnets or on bands as narrow as its electrons' and holes', whose masses depend strongly on the functional, and whose real carriers often hop as small polarons."}}, "run_times": {"this_property": ["r²SCAN single point with band energies, 7 runs (68 atoms, 64 k-points, spin-polarised): from 41 s (bands at 1 k-point) to 5.4 min (bands at 230 k-points) on 16 vCPUs (AMD EPYC), summing to 28 min.", "BoltzTraP2, band interpolation and Boltzmann transport (68 atoms, 8 bands, 228 irreducible k-points): 3 s on 4 vCPUs (Intel Xeon).", "Together these used 7.3 vCPU-hours."]}}